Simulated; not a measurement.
{"formula": "Cs2ZnH4", "space_group": "Pnma", "property": "orbital make-up of the electronic states", "method": {"name": "r²SCAN, with Löwdin's projections of the states", "program": "our DFT code", "known_error": "In our tests on 61 crystals, our DFT code and VASP agreed within 0.05 eV on a centre and 1 point on a share nine times in ten, but another choice of orbitals often changes a share by 10 to 60% of itself, and typically moves a centre by 0.1 eV, or by 0.3 for an early metal's d and 0.7 for a metal's p."}, "notes": ["Our DFT code projects the states on free atoms' orbitals, made orthogonal by Löwdin's method, and our own script averages over energy, so counts and shares are approximate.", "A shell's centre is the mean energy of the middle 80% of its filled states, over all its element's atoms, and its marks are the means around their 10% and 90% points. Its count includes its share of the bonds, so a formally empty shell has one too.", "In our tests against measurement (in arXiv:1505.05245 and arXiv:2007.11150), r²SCAN put the d states of Zn and Cd 1.6 to 3.2 eV too high.", "Energies are from the valence-band top, and states are counted down to −12 eV, or −17 for Cs 5p and Zn 3d. A shell may have gaps between its marks, so its centre is a mean and needn't be a level. Weight in a distant band can pull a mark far out, and the centre too.", "The shares of the highest filled and the lowest empty state are means over any states that are degenerate with them. Those within 0.3 eV can differ, since a flatter band nearby can outweigh that state.", "The empty d shell of Cs isn't projected on, so the other atoms' shares take in part of that weight.", "These states are calculated without spin–orbit coupling, which would split Cs 5p.", "The remaining notes are on the crystal's structure and ground state.", "The gap in r²SCAN is typically 20 to 30% too narrow, by our tests."], "caution": "Some of these results are doubtful; see the notes after them.", "values": {"filled_shells": {"Cs 5p": {"electrons_per_atom": 6.0, "centre_eV": -7.47, "lower_mark_eV": -7.9, "upper_mark_eV": -7.1}, "Zn 3d": {"electrons_per_atom": 10.0, "centre_eV": -4.74, "lower_mark_eV": -4.9, "upper_mark_eV": -4.0}, "H 1s": {"electrons_per_atom": 1.6, "centre_eV": -1.07, "lower_mark_eV": -4.5, "upper_mark_eV": -0.2}}, "shares_within_0.3_eV_of_the_valence_band_top_percent": {"H 1s": 83, "Zn 3d": 7, "the rest": 10}, "shares_within_0.3_eV_of_the_conduction_band_bottom_percent": {"H 1s": 3, "the rest": 96}, "shares_of_the_highest_filled_state_percent": {"H 1s": 85, "Zn 3d": 7, "the rest": 8}, "shares_of_the_lowest_empty_state_percent": {"H 1s": 3, "the rest": 97}}, "structure": {"cell": {"a": 8.596, "b": 6.292, "c": 11.057}, "sites": [["Cs", "4c", 0.0169, 0.25, 0.1841], ["Cs", "4c", 0.3408, 0.25, 0.9042], ["Zn", "4c", 0.2539, 0.25, 0.5846], ["H", "4c", 0.194, 0.25, 0.4423], ["H", "4c", 0.4452, 0.25, 0.5952], ["H", "8d", 0.184, 0.0356, 0.6512]], "relaxed_in": "r²SCAN", "starting_structure": "a calculated one from the Materials Project"}, "ground_state": {"method": "r²SCAN", "program": "our DFT code", "energy_above_hull_meV_per_atom": 0, "magnetic_order": "none"}, "notes_on_the_results": {"notes": ["The highest energy at which Cs 5p holds most of the states is −7.10 eV, and the next band begins 2.15 eV above that.", "The rest of the states lies in shells that aren't named, such as most elements' outer s, or in no orbital, as between the atoms. At the conduction-band bottom it is so large that the named shells are a poor description. Most metals' empty p shells aren't projected on, so their neighbours' counts and shares take in part of that weight."]}, "run_times": {"this_property": ["Our DFT code, r²SCAN single point with density of states (28 atoms, 36 k-points, 315-point k-mesh for the density of states): 31 s on 16 vCPUs (AMD EPYC)."]}}